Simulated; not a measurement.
{"formula": "K2Cu2US4", "space_group": "C2/m", "property": "electric field gradients and quadrupole couplings", "method": {"name": "r²SCAN", "program": "dft", "known_error": "In our tests on 74 crystals, none a known magnet or with a U, 83 quadrupole couplings lay typically 10% from the measured ones, but small ones can be far off, and in four salts with nearly degenerate d orbitals Fe's Mössbauer splittings were mostly 1.6 to 3 times too large."}, "notes": ["The gradients are for atoms at rest. Vzz is the tensor's principal value of largest size. A coupling is the size of eQVzz/h, for the isotope's tabulated quadrupole moment Q (Stone, IAEA, INDC(NDS)-0833, 2021). A site's number counts its element's sites in the structure's order.", "Spin–orbit coupling is left out, which can move the gradients at and beside U. In our tests it moved some heavy elements' by next to nothing, and Bi's in Bi₂Se₃ by over half.", "The gradients are those of the magnetic state, whose order, uneven filling of the orbitals or slight distortion can give a site a gradient or an asymmetry that the structure's symmetry forbids. Where it makes a site's atoms differ, the largest is given. An NQR line leaves out the hyperfine field of that order, which would split it.", "The remaining notes are on the crystal's structure and ground state.", "A partly filled 5f shell has several states in r²SCAN, and a calculation can end in one that is up to 0.1 eV per atom above the lowest, with another gap and another ranking of the magnetic orders.", "The ground state's moments on uranium are the spins alone, without the orbital moments that spin–orbit coupling brings. The real moments on uranium, and their order, may be quite different, or they may vanish.", "r²SCAN puts the filled 5f levels of uranium too high and the empty ones too low, so the real gap may be much wider than r²SCAN's.", "r²SCAN can choose the wrong magnetic order, or give one to a crystal that really has none."], "caution": "The crystal's structure or ground state is in some doubt; see the notes after the results.", "values": {"sites": {"K": {"Vzz_1e21_V_per_m2": -1.04, "asymmetry": 0.23, "isotope": "39K", "quadrupole_coupling_size_MHz": 1.52, "highest_NQR_line_MHz": 0.767}, "Cu": {"Vzz_1e21_V_per_m2": -1.14, "asymmetry": 0.73, "Vzz_axis": "along b", "isotope": "63Cu", "quadrupole_coupling_size_MHz": 6.05, "highest_NQR_line_MHz": 3.28}, "U": {"Vzz_1e21_V_per_m2": null}, "S1": {"Vzz_1e21_V_per_m2": -4.82, "asymmetry": 0.23, "isotope": "33S", "quadrupole_coupling_size_MHz": 8.09, "highest_NQR_line_MHz": 4.08}, "S2": {"Vzz_1e21_V_per_m2": 4.8, "asymmetry": 0.0, "isotope": "33S", "quadrupole_coupling_size_MHz": 8.05, "highest_NQR_line_MHz": 4.03}}}, "structure": {"cell": {"a": 14.323, "b": 3.96, "c": 7.561, "beta": 110.1}, "sites": [["K", "4i", 0.1355, 0, 0.5631], ["Cu", "4i", 0.3184, 0, 0.0144], ["U", "2a", 0, 0, 0], ["S", "4i", 0.1999, 0, 0.172], ["S", "4i", 0.478, 0, 0.2336]], "relaxed_in": "r²SCAN", "starting_structure": "a calculated one, made by putting other elements into a structure from the Materials Project or the Crystallography Open Database and relaxing it with the learned potential PET-OMat"}, "ground_state": {"method": "r²SCAN", "program": "dft", "energy_above_hull_meV_per_atom": 0, "magnetic_order": "antiferromagnetic", "kind_of_order_is_decided_in_this_method": false}, "notes_on_the_results": {"notes": ["In 10²¹ V/m², Vzz comes out as +18.5 (asymmetry 0.17) at U. That isn't given as a value, since the f shell may be partly filled, and this calculation can't be relied on for which of its orbitals are filled.", "By Löwdin's projections, Cu's d orbitals hold 9.78 electrons, and dxy + dx²−y² − (dxz + dyz)/2 − dz² is −0.02, with z along the axis of Vzz. These counts move charge from anions to cations, so they compare only between sites with like neighbours, and to about 0.03 electron. A positive imbalance makes Vzz more positive, but uneven p orbitals, which aren't counted, often outweigh it.", "The remaining notes are on the crystal's structure and ground state.", "The magnetic order is undecided, since the lowest states are too close to rank with confidence.", "The gap depends on the order: in r²SCAN and on the same k-points, another state, with a net moment of 2.0 μB per formula unit, has a gap that is 0.14 eV narrower."]}, "run_times": {"this_property": ["r²SCAN single point with electric field gradients (18 atoms, 120 k-points, spin-polarised): 82 s on 16 vCPUs (Intel Xeon).", "r²SCAN single point (18 atoms, 120 k-points, spin-polarised): 74 s on 16 vCPUs (Intel Xeon).", "Together these used 42 vCPU-minutes."]}}